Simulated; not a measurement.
{"formula": "Fe6CoGe", "space_group": "R-3m", "property": "optical response and colour of a metal", "method": {"name": "r²SCAN", "program": "dft", "known_error": "In our tests on 21 metals, its reflectance near 633 nm missed the measured one by 4 percentage points in the median, but by 19 to 28 in copper, TiN and AuAl₂, and in an earlier test by 38 in VN."}, "notes": ["The spectrum is that of independent particles, without local fields or spin–orbit coupling. The free electrons' damping isn't calculated, but taken as 0.1 eV. The transitions between bands are smeared by 0.1 eV, and their lifetimes, which would smooth peaks and dips, are left out.", "A reflectance is a flat surface's at normal incidence, and the colour is that of its mirror reflection in daylight. They and ε are means over polarisations. The film is free-standing and has that mean ε, and the sunlight is AM1.5G. The sphere is far smaller than the wavelength, and a value for a range is a mean over photon energy. The dip is the lowest clear local minimum from 390 to 750 nm, and its place is only rough.", "These are the figures of the magnetic order that is given, and can change much with that order. The plasma energy and colour can be far off if the moments are false.", "The lowest plasmon is taken as the first energy at which ε₁ rises through zero with an ε₂ under 2, or under 5 if that zero is sharp. The strongest peak of energy loss can lie far higher. Over 8 eV ε₁ often grazes zero, so the plasmon can be many eV wide, and another zero could have counted. Its energy hasn't been tested against measurement.", "The remaining notes are on the crystal's structure and ground state.", "r²SCAN puts the magnetic metals Cr, Fe and Co too low in energy beside many of their compounds, so one that has been made can seem unstable, most of all where that element is among its competing phases.", "r²SCAN can give a metal moments that are too large, or that the real one lacks, and can choose the wrong order."], "values": {"unscreened_plasma_energy_of_free_electrons_eV": 5.4, "least_unscreened_plasma_energy_over_polarisations_eV": 5.13, "polarisation_of_plasmon_and_onset": "none, as they are those of the mean ε", "lowest_plasmon_eV": 16.86, "interband_onset_eV": null, "reflectance_percent": {"450 nm": 48, "550 nm": 56, "633 nm": 56, "650 nm": 57}, "permittivity_at_633_nm": {"ε1": -3.1, "ε2": 19}, "dip_in_reflectance": {"wavelength_nm": 400, "reflectance_percent": 46}, "interband_ε2": {"0.5 eV": 48, "0.75 eV": 42, "1 eV": 40, "1.25 eV": 34, "1.5 eV": 22, "2 eV": 19, "3 eV": 13, "5 eV": 6.4}, "plasmonic_quality_−ε1/ε2_at_633_nm": 0.16, "colour_CIELAB": {"L*": 79, "a*": -1, "b*": 6, "C*": 6}, "sunlight_absorbed_by_an_opaque_piece_percent": 38, "daylight_through_a_10_nm_film_percent": 24, "width_of_hyperbolic_range_eV": 0.0, "absorption_of_a_small_sphere_in_water_um2_per_um3": {"400 to 700 nm": 16, "700 to 1350 nm": 5.0}, "mean_interband_ε2_from_800_to_2500_nm": 37}, "structure": {"cell": {"a": 4.051, "c": 19.955}, "sites": [["Fe", "6c", 0, 0, 0.1215], ["Fe", "6c", 0, 0, 0.2478], ["Fe", "6c", 0, 0, 0.3722], ["Co", "3a", 0, 0, 0], ["Ge", "3b", 0, 0, 0.5]], "relaxed_in": "r²SCAN", "starting_structure": "a calculated one from the Alexandria database"}, "ground_state": {"method": "r²SCAN", "program": "dft", "energy_above_hull_meV_per_atom": 20, "magnetic_order": "ferromagnetic"}, "notes_on_the_results": {"notes": ["The free electrons' plasma energy is 5.40 eV (5.5 across c and 5.1 along c). The mean ε₁ first rises through zero at 3.05 eV, but with an ε₂ of 13 that is too damped to count as a plasmon. The lowest zero that is sharp, or has little loss, is the plasmon at 16.86 eV.", "Up to 8 eV, the mean ε₂ of the transitions between bands has a local peak of 6.4 at 7.3 eV. It is already over 1 at 0.3 eV, the lowest energy that is looked at, so no onset is given. A clear window, in which it stays under 1 just above the plasmon, is looked for only where the plasmon lies under 5 eV.", "The absorption of a small sphere of it in water has no strong, clear peak between 0.5 and 5 eV, but rises to 82 μm² per μm³ by 5 eV. The sphere's plasmon needs ε₁ near −3.5 and a small ε₂.", "From 6.16 eV to 6.38 eV, ε₁ is negative for one polarisation and positive for another, and that is the widest of several such stretches. But to count as hyperbolic it has to be larger in size than ε₂ in both, and no such range is 0.05 eV wide. Within that stretch it comes nearest at 6.28 eV, where ε is 0.06 + 5.4i across c and −0.10 + 5.3i along c."]}, "run_times": {"this_property": ["r²SCAN single point with independent-particle optics (8 atoms, 864 k-points, 67 empty bands, spin-polarised): 63 min on 4 vCPUs (AMD EPYC)."]}}